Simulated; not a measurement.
{"formula": "C16H6Cl2N4", "space_group": "P2_1/c", "property": "band gap", "method": {"name": "HSE06, without phonons or spin–orbit coupling, but for the values that name the coupling", "program": "dft", "known_error": ""}, "notes": ["Coordinates of k are in the reciprocal axes of the conventional cell."], "values": {"band_gap_eV": 2.17, "gap_type": "indirect", "valence_top_at": "zone-boundary point k = (0, 0.5, 0.5)", "conduction_bottom_at": "zone-boundary point k = (0.5, 0, 0)", "least_direct_gap_eV": 2.3, "least_direct_gap_at": "zone-boundary point k = (0, 0.5, 0.5)", "band_gap_with_spin_orbit_eV": 2.17}, "structure": {"cell": {"a": 3.69, "b": 19.114, "c": 8.999, "beta": 104.12}, "sites": [["C", "4e", 0.0477, 0.1445, 0.0205], ["C", "4e", 0.0729, 0.068, 0.812], ["C", "4e", 0.098, 0.5017, 0.1181], ["C", "4e", 0.1169, 0.5485, 0.9878], ["C", "4e", 0.1419, 0.618, 0.7937], ["C", "4e", 0.1584, 0.6943, 0.5804], ["C", "4e", 0.1621, 0.0824, 0.9691], ["C", "4e", 0.2531, 0.6803, 0.7351], ["H", "4e", 0.2405, 0.7433, 0.5374], ["H", "4e", 0.329, 0.0456, 0.0487], ["H", "4e", 0.4158, 0.7176, 0.8146], ["N", "4e", 0.1996, 0.0056, 0.7653], ["N", "4e", 0.2407, 0.6078, 0.9504], ["Cl", "4e", 0.1676, 0.1607, 0.2153]], "relaxed_in": "r²SCAN+rVV10", "starting_structure": "a measured one from the Crystallography Open Database"}, "ground_state": {"method": "r²SCAN+rVV10", "program": "dft", "energy_above_hull_meV_per_atom": 372, "band_gap_eV": 1.6, "magnetic_order": "none"}, "notes_on_the_results": {"notes": ["Spin–orbit coupling doesn't change the gap in r²SCAN on this structure, and so is taken not to change HSE06's.", "The remaining notes are on the crystal's structure and ground state.", "Its volume ends 6% smaller than in the measured structure from which it began. The calculation leaves out thermal and zero-point expansion."]}, "run_times": {"this_property": ["HSE06 single point with band energies (56 atoms, 18 k-points, bands at 7 k-points): 66 s on 32 vCPUs (Intel Xeon).", "r²SCAN single point, 2 runs (56 atoms): 6 s (18 k-points) and 16 s (80 k-points) on 16 vCPUs.", "r²SCAN single point with band energies, 3 runs (56 atoms, 18 k-points): from 11 s (bands at 47 k-points) to 15 s (bands at 21 k-points) on 16 vCPUs, summing to 37 s.", "r²SCAN+SOC single point with band energies (56 atoms, 18 k-points, with a search for the band edges over many further k-points): 48 s on 16 vCPUs (Intel Xeon).", "Together these used 64 vCPU-minutes.", "Of these, the runs added for a study of the band edges with spin–orbit coupling (methods run: r²SCAN, r²SCAN+SOC) used 29 vCPU-minutes.", "A calculation may also rest on runs that weren't added for it."]}}